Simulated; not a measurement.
{"formula": "CrPaSi2O8", "space_group": "I-4m2", "property": "effective masses", "method": {"name": "r²SCAN+U without spin–orbit coupling or phonons, as the bare bands' conductivity masses, averaged over each edge's carriers at 300 K", "program": "The DFT code and BoltzTraP2 26.3.1"}, "notes": ["A carrier's mass is the harmonic mean over directions.", "The distance to the next band is the least at one k-point, among the states within 0.1 eV of the edge.", "The moments are held in their order, which a real crystal may have lost at 300 K. Another order, even of nearly the same energy, can halve or double a heavy mass.", "Values are capped at 50 mₑ. A heavier mass is only rough, and the interpolation's noise can make it far too light.", "These masses can depend strongly on the U, and with the same U two codes differed by a quarter in one of our tests. Real carriers in such a crystal may hop as small polarons, which are left out.", "In reality an actinide's 5f bands are much changed by spin–orbit coupling and by correlation, which are left out, so the figures for any edge that is made of them are only a rough guide.", "The remaining notes are on the crystal's structure and ground state.", "Few compounds of Pa have been made, so a missing competing phase is likelier than usual.", "In our tests on oxides, the gap in r²SCAN with a U missed measured ones by 0.5 eV on average, and was about as often too wide as too narrow.", "r²SCAN+U can choose the wrong magnetic order, or give one to a crystal that really has none."], "caution": "Some of these results are doubtful; see the notes after them.", "values": {"electron_mass_mₑ": 8.0, "electron_masses_by_direction_mₑ": {"in the ab plane": 5.3, "along c": "over 50"}, "electron_density_of_states_mass_mₑ": 9.4, "effective_density_of_conduction_states_at_300_K_per_cm3": 7.2e+20, "distance_to_the_next_conduction_band_of_its_spin_eV": 0.38, "hole_mass_mₑ": 3.3, "hole_masses_by_direction_mₑ": {"in the ab plane": 2.9, "along c": 5.0}, "hole_density_of_states_mass_mₑ": 6.1, "effective_density_of_valence_states_at_300_K_per_cm3": 3.8e+20, "distance_to_the_next_valence_band_of_its_spin_eV": 0.0}, "structure": {"cell": {"a": 6.636, "c": 6.165}, "sites": [["Cr", "2a", 0, 0, 0], ["Pa", "2c", 0, 0.5, 0.25], ["Si", "2b", 0, 0, 0.5], ["Si", "2d", 0, 0.5, 0.75], ["O", "8i", 0.1813, 0, 0.6741], ["O", "8i", 0.3105, 0, 0.0767]], "relaxed_in": "r²SCAN+U (U = 1 eV on Cr)", "starting_structure": "a calculated one from the Alexandria database"}, "ground_state": {"method": "r²SCAN+U", "program": "dft", "energy_above_hull_meV_per_atom": 205, "magnetic_order": "antiferromagnetic"}, "notes_on_the_results": {"notes": ["Electrons: 5.32 mₑ in the ab plane and 850 along c, with a harmonic mean of 7.95. Their density-of-states mass, with all bands and valleys, is 9.40 mₑ. At the edge's own wavevector, the next band of its spin lies 0.39 eV higher. Among the states within 0.1 eV of the edge, that vertical distance falls to about 0.38 eV.", "The gap of these bands, 1.69 eV, is well under HSE06's, 3.02, but HSE06 can overstate the gaps of such compounds, so either may be the nearer.", "The magnetic cell is twice as large as the crystal's primitive cell. That folds the bands, so the next band can be the same one, brought from another wavevector."], "on_the_method": {"known_error": "We have no test on magnets or on bands as narrow as its electrons' and holes', whose masses depend strongly on the functional and the U, and whose real carriers often hop as small polarons."}}, "run_times": {"this_property": ["r²SCAN+U single point with band energies, 6 runs (24 atoms, 128 k-points, spin-polarised): from 25 s (bands at 30 k-points) to 3.9 min (bands at 320 k-points) on 16 vCPUs, summing to 12 min.", "BoltzTraP2, band interpolation and Boltzmann transport (24 atoms, 16 bands, 402 irreducible k-points): 5 s on 4 vCPUs (AMD EPYC).", "Together these used 3.2 vCPU-hours."]}}